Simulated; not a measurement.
{"formula": "W4Mn", "space_group": "I4/m", "property": "relaxed structure and formation energy", "method": {"name": "r²SCAN", "program": "our DFT code", "known_error": "On magnetic metals in our tests, it missed measured formation enthalpies by 0.08 eV per atom and volumes by 2% on average. Its competing phases and elements may have used any of our builds. Put on one zero, their energies agreed within 0.13 meV per atom in nine of ten, but about one magnetic run in fifty ended in another state."}, "notes": ["A learned potential took the relaxation's first steps, and DFT finished it. No distortion of lower symmetry was looked for, except any that an order of spins or orbitals brings, so the crystal may be unstable against one.", "The values with spin–orbit coupling rest on a further run, with no atom moved and the spins started along c. All the others leave it out. In our tests on six compounds, our DFT code and VASP differed by 0.01 eV per atom on average in the coupling's effect on the formation energy.", "The hull is built from a list of measured and predicted phases of these elements, in the same method. Most of those were relaxed by a learned potential and then loosely by DFT, which in a few left the potential's cell as it was.", "In our tests the cohesive energies of 22 transition metals missed by 0.4 eV per atom on average, and a compound carries its elements' errors in proportion.", "The states at the Fermi level are averaged over about 0.1 eV.", "The formation energy is relative to bcc W and antiferromagnetic δ-Mn (lower in r²SCAN than its usual form).", "Our list of phases has no other structure of this formula, so none was compared.", "r²SCAN can give a metal moments that are too large, or that the real one lacks, and can choose the wrong order."], "structure": {"cell": {"a": 6.965, "c": 3.164}, "sites": [["W", "8h", 0.1994, 0.3963, 0], ["Mn", "2a", 0, 0, 0]], "relaxed_in": "r²SCAN", "before_relaxation": {"source": "a calculated one from the Alexandria database", "space_group": "I4/m", "cell": {"a": 6.981, "c": 3.154}, "sites": [["W", "8h", 0.2029, 0.4005, 0], ["Mn", "2a", 0, 0, 0]]}}, "values": {"formation_energy_eV_per_atom": 0.136, "energy_above_hull_meV_per_atom": 136, "cohesive_energy_eV_per_atom": 6.88, "band_gap_eV": 0.0, "states_at_fermi_level_per_eV_per_atom": 0.87, "unenhanced_sommerfeld_coefficient_mJ_per_K2_per_mol_of_atoms": 2.06, "density_g_per_cm3": 17.1, "volume_Å3_per_atom": 15.35, "magnetic_order": "antiferromagnetic", "kind_of_order_is_decided_in_this_method": true, "net_moment_μB_per_formula_unit": 0.0, "formation_energy_with_spin_orbit_eV_per_atom": 0.146, "band_gap_with_spin_orbit_eV": 0.0, "states_at_fermi_level_with_spin_orbit_per_eV_per_atom": 0.93, "dimensions_of_bonding": 3, "is_polar": false, "nearest_neighbours_Å": {"W–W": 2.67, "W–Mn": 2.72}, "neighbours": {"W": "11 W (6 at 2.67 to 2.72 and 5 at 3.13 to 3.16 Å) and 3 Mn (2 at 2.72 and 1 at 3.09 Å)", "Mn": "12 W (8 at 2.72 and 4 at 3.09 Å) and 2 Mn at 3.16 Å"}, "lowest_mixture_of_other_formulas": [{"formula": "W", "share_of_atoms": 0.8}, {"formula": "Mn", "share_of_atoms": 0.2}], "energy_above_that_mixture_meV_per_atom": 136}, "run_times": {"relaxation_and_ground_state": ["The learned potential PET-OMat, first guess at the structure, which DFT may not use (5 atoms): 12 s on 4 vCPUs (AMD EPYC).", "Our DFT code, r²SCAN single point, 6 runs: from 7 s (5 atoms, 648 k-points, light settings) to 23 s (5 atoms, 1,296 k-points, spin-polarised) on 4 vCPUs (Intel Xeon), summing to 95 s.", "Our DFT code, r²SCAN single point, 5 runs (spin-polarised): from 10 s (10 atoms, 324 k-points, light settings) to 61 s (20 atoms, 192 k-points, light settings) on 16 vCPUs (Intel Xeon), summing to 2.4 min.", "Our DFT code, r²SCAN relaxation, 3 runs (spin-polarised): from 12 s (5 atoms, 648 k-points, 6 steps) to 27 s (10 atoms, 252 k-points, 5 steps) on 16 vCPUs (Intel Xeon), summing to 64 s.", "Our DFT code, r²SCAN single point with band energies (10 atoms, 550 k-points, bands at 203 k-points, spin-polarised): 22 s on 16 vCPUs (Intel Xeon).", "Our DFT code, r²SCAN single point with density of states (10 atoms, 108 k-points, 864-point k-mesh for the density of states, spin-polarised): 23 s on 16 vCPUs (Intel Xeon).", "Our DFT code, r²SCAN+SOC single point with density of states (10 atoms, 108 k-points, 864-point k-mesh for the density of states): 35 s on 16 vCPUs (Intel Xeon).", "Together these used 83 vCPU-minutes."]}}